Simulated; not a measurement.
{"formula": "K2Mg2AsP", "space_group": "P4mm", "property": "point defect", "of": {"defect": "As vacancy"}, "method": {"name": "r²SCAN+rVV10 supercell at one k-point, searched from several starting structures in PBEsol, corrected for its size, and set against HSE06's band edges", "program": "VASP 6.6.1, with our DFT code for the band edges and the permittivity, and pydefect 0.10.1 for the correction", "known_error": "Seven anion vacancies' levels were 0.6 eV from measured ones on average; formation energies were 0.5 eV off for Schottky and Frenkel pairs, nearly all in halides, and a like calculation of neutral oxygen vacancies was 0.8 eV off."}, "notes": ["Charges from +3 to −3 were calculated, in a supercell of 48 atoms whose images lie 11.8 Å apart. There, at one mean-value k-point, away from Γ, VASP relaxed 17 defect structures with PBEsol, and then, with r²SCAN+rVV10, the best at each charge that the defect held. A relaxation stops, often at its first step in the second functional, once it is predicted to gain under 4 meV more in the first or 8 meV in the second, and that gain is counted. One that runs out of steps may have up to 50 meV left. The size correction (after Kumagai and Oba) uses a static permittivity of 8.2 to 11.2 by axis.", "The remaining notes are on the crystal's structure and ground state.", "The gap in r²SCAN+rVV10 is typically 20 to 30% too narrow, by our tests."], "caution": "Some of these results are doubtful; see the notes after them.", "values": {"host_band_gap_eV": 2.27, "stable_charges": [2, 1, 0], "transition_levels": [{"charges": "+2/+1", "above_valence_band_eV": 0.49, "below_conduction_band_eV": 1.78}, {"charges": "+1/0", "above_valence_band_eV": 2.04, "below_conduction_band_eV": 0.23}], "formation_energy_with_fermi_level_at_valence_band_top_eV": {"+3": -0.36, "+2": -0.58, "+1": -0.1, "0": 1.94, "-1": 4.42, "-2": 7.4}, "formation_energy_with_fermi_level_in_mid_gap_eV": 1.04, "growth_for_these_energies": {"favours_the_defect": "most", "chemical_potentials_from_elements_at_0_K_eV": {"As": -2.56}, "in_equilibrium_with": ["elemental K", "elemental Mg", "solid KMgAs from the Materials Project"]}, "opposite_growth": {"chemical_potentials_from_elements_at_0_K_eV": {"As": -0.39}, "in_equilibrium_with": ["solid KMgAs from the Materials Project", "solid KMgP from the Materials Project", "solid K₃P₇ (structure by analogy)", "solid Mg₃P₂ from the Materials Project"], "adds_to_formation_energy_eV": 2.17}, "unpaired_electrons": {"+2": 1, "+1": 0, "0": 1}, "capture_of_a_carrier": {"charge_before": 2, "captures": "electron", "zero_phonon_line_eV": 1.78, "relaxation_energy_eV": 0.37, "mean_phonon_energy_meV": 30, "huang_rhys_factor": 12.1, "classical_barrier_to_nonradiative_capture_eV": 1.37, "emission_peak_if_radiative_eV": 1.42, "emission_width_at_300_K_eV": 0.34}}, "structure": {"cell": {"a": 4.481, "c": 7.607}, "sites": [["K", "1a", 0, 0, 0], ["K", "1b", 0.5, 0.5, 0.2791], ["Mg", "2c", 0.5, 0, 0.645], ["As", "1a", 0, 0, 0.4495], ["P", "1b", 0.5, 0.5, 0.8278]], "relaxed_in": "r²SCAN+rVV10", "starting_structure": "a calculated one from the Open Quantum Materials Database"}, "ground_state": {"method": "r²SCAN+rVV10", "program": "our DFT code", "energy_above_hull_meV_per_atom": 2, "magnetic_order": "none"}, "notes_on_the_results": {"notes": ["Aligned by the mean electrostatic potential, HSE06's valence-band top lies 0.25 eV below r²SCAN+rVV10's, and its conduction-band bottom level with r²SCAN+rVV10's, whose gap is 2.03 eV with the supercell's settings. Unless it is said below, a deep level stays put while those edges move, so its depth changes by that edge's shift.", "No negative state was found to be stable in the gap (though the crossing (0/−1) lies only 0.22 eV inside the conduction band).", "At a charge of +2, with one unpaired electron and 54% of the atoms' spin on four P and four As, its 4 nearest Mg (at first 2.69 Å away) move about 0.15 Å outwards. At a charge of +1, its 4 nearest Mg (at first 2.69 Å away) move about 0.05 Å outwards. At a charge of 0, with one unpaired electron and 58% of the atoms' spin on three K and four Mg, its 4 nearest Mg (at first 2.69 Å away) move about 0.05 Å inwards.", "These energies put the crystal 2 meV per atom above its competing phases of other formulas, which is within the functional's error, so it is taken as level with them, which narrows the chemical potentials' range or fixes them.", "At a charge of +2 the defect can capture an electron from the conduction-band bottom, which frees 1.78 eV. The atoms then move, by 1.7 amu^½ Å in mass-weighted distance, and give 0.37 eV to phonons, so the emission peaks at 1.42 eV. Of that relaxation, 0.15 eV is the correction for the cell's size, mostly for the ions' polarisation beyond it. The motion and its forces are only those within the cell. By the forces that set off that motion, the phonons' mean energy is 30 meV, and so the Huang–Rhys factor is 12. That makes the band 0.25 eV wide at half its height in the cold, and 0.34 eV at 300 K. The two states' parabolas cross 1.4 eV up, which is the classical barrier to capture without light. Any error in HSE06's gap passes into these energies. Stiff modes rule the phonons' mean energy, so the Huang–Rhys factor is a lower bound. In our tests in GaN, this method's emission peaks were 0.15 to 0.9 eV too low.", "With the Fermi level at the valence-band top, the formation energy is 10.56 eV at a charge of −3. By these runs that charge is never stable, and in a larger cell the defect may not keep it.", "With the Fermi level less than 0.29 eV above the valence-band top its energy is below zero, so it would form until it had pushed the Fermi level back.", "At a charge of −2, where it isn't stable, the last carriers may be the band's own, which only so small a cell holds near the defect."]}, "run_times": {"this_property": ["Our DFT code, r²SCAN single point, 2 runs (6 atoms): 7 s (75 k-points) and 12 s (294 k-points) on 4 vCPUs (Intel Xeon).", "Our DFT code, r²SCAN single point with band energies, 3 runs (6 atoms): from 5 s (128 k-points, bands at 4 k-points) to 18 s (75 k-points, bands at 64 k-points) on 4 vCPUs, summing to 29 s.", "Our DFT code, HSE06 single point with band energies (6 atoms, 75 k-points, bands at 2 k-points): 14 s on 16 vCPUs (AMD EPYC).", "Our DFT code, r²SCAN DFPT Γ-point phonons, permittivity and Born charges with their ground state (6 atoms, 100 k-points, further k-points of its own for the field's response): 39 s on 4 vCPUs (AMD EPYC).", "pydefect, finite-size charge corrections, 24 runs: 1 to 3 s each on 4 vCPUs, summing to 54 s.", "Its runs, timed or not, include those on the perfect crystal, and any on an element, but not those behind its hull of competing phases."]}}